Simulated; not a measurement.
{"formula": "Y2NBr2Cl", "space_group": "C2/m", "property": "electric field gradients and quadrupole couplings", "method": {"name": "r²SCAN+rVV10", "program": "dft", "known_error": "In our tests on 74 crystals, 83 quadrupole couplings of various elements lay typically 10% from the measured ones, and within 25% four times in five, though small ones can be far off."}, "notes": ["The gradients are for atoms at rest. Vzz is the tensor's principal value of largest size. A coupling is the size of eQVzz/h, for the isotope's tabulated quadrupole moment Q (Stone, IAEA, INDC(NDS)-0833, 2021). A site's number counts its element's sites in the structure's order.", "The remaining notes are on the crystal's structure and ground state.", "The gap of a halide in r²SCAN+rVV10 is typically 25 to 35% too narrow, by our tests."], "caution": "Some of these results are doubtful; see the notes after them.", "structure": {"cell": {"a": 15.981, "b": 3.851, "c": 10.578, "beta": 118.97}, "sites": [["Y", "4i", 0.0862, 0, 0.4533], ["Y", "4i", 0.367, 0, 0.2128], ["N", "4i", 0.0733, 0, 0.6551], ["Br", "4i", 0.16, 0, 0.0224], ["Br", "4i", 0.4441, 0, 0.7674], ["Cl", "4i", 0.2811, 0, 0.3931]], "relaxed_in": "r²SCAN+rVV10", "starting_structure": "a calculated one from the Open Quantum Materials Database"}, "values": {"sites": {"Y1": {"Vzz_1e21_V_per_m2": 10.5, "asymmetry": 0.58}, "Y2": {"Vzz_1e21_V_per_m2": -9.36, "asymmetry": 0.84}, "N": {"Vzz_1e21_V_per_m2": 1.76, "asymmetry": 0.34, "isotope": "14N", "quadrupole_coupling_size_MHz": 0.872, "highest_NQR_line_MHz": 0.729}, "Br1": {"Vzz_1e21_V_per_m2": 5.0, "asymmetry": 0.92, "isotope": "79Br", "quadrupole_coupling_size_MHz": 37.3, "highest_NQR_line_MHz": 21.1}, "Br2": {"Vzz_1e21_V_per_m2": 8.16, "asymmetry": 0.22, "isotope": "79Br", "quadrupole_coupling_size_MHz": 60.9, "highest_NQR_line_MHz": 30.7}, "Cl": {"Vzz_1e21_V_per_m2": 3.41, "asymmetry": 0.1, "Vzz_axis": "at 54° to its shortest bond (to Y)", "isotope": "35Cl", "quadrupole_coupling_size_MHz": 6.73, "highest_NQR_line_MHz": 3.37}}}, "ground_state": {"method": "r²SCAN+rVV10", "program": "dft", "energy_above_hull_meV_per_atom": 0, "magnetic_order": "none"}, "notes_on_the_results": {"notes": ["By Löwdin's projections, Cl's p orbital along the axis of Vzz holds 1.79 electrons, and the two across it 1.83 each on average. These counts move charge from anions to cations, so they compare only between sites with like neighbours, and to about 0.03 electron. In our tests an imbalance of under 0.2 electron followed the gradient poorly.", "Where the asymmetry is near 1, Vzz's sign and axis say little.", "The remaining notes are on the crystal's structure and ground state.", "The crystal's strongest bonds, judged by their lengths, formed layers before its relaxation, and now form a three-dimensional network."]}, "run_times": {"this_property": ["r²SCAN+rVV10 single point with electric field gradients (12 atoms, 144 k-points): 6 s on 16 vCPUs (AMD EPYC).", "r²SCAN+rVV10 single point (12 atoms, 144 k-points): 30 s on 16 vCPUs (AMD EPYC).", "Together these used 9.6 vCPU-minutes."]}}